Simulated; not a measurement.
{"formula": "TaW3", "space_group": "P4/mmm", "property": "orbital make-up of the electronic states", "method": {"name": "r²SCAN, with Löwdin's projections of the states", "program": "our DFT code", "known_error": "In our tests on 61 crystals, our DFT code and VASP agreed within 0.05 eV on a centre and 1 point on a share nine times in ten, but another choice of orbitals often changes a share by 10 to 60% of itself, and typically moves a centre by 0.1 eV, or by 0.3 for an early metal's d and 0.7 for a metal's p."}, "notes": ["Our DFT code projects the states on free atoms' orbitals, made orthogonal by Löwdin's method, and our own script averages over energy, so counts and shares are approximate.", "A shell's centre is the mean energy of the middle 80% of its filled states, over all its element's atoms, and its marks are the means around their 10% and 90% points. Its count includes its share of the bonds, so a formally empty shell has one too.", "Energies are from the Fermi level, and states are counted down to −17 eV. A shell may have gaps between its marks, so its centre is a mean and needn't be a level. Weight in a distant band can pull a mark far out, and the centre too.", "Densities of states are of both spins, and are converged to about 5%, except beside narrow peaks and in dips. Those at the Fermi level are averaged over about 0.1 eV, so beside a steep edge they take in its tail.", "The rest of the states lies in shells that aren't named, such as most elements' outer s, or in no orbital, as between the atoms. Most metals' empty p shells aren't projected on, so their neighbours' counts and shares take in part of that weight.", "These states are calculated without spin–orbit coupling, which would split Ta 5d and W 5d."], "structure": {"cell": {"a": 4.518, "c": 3.197}, "sites": [["Ta", "1a", 0, 0, 0], ["W", "1c", 0.5, 0.5, 0], ["W", "2e", 0, 0.5, 0.5]], "relaxed_in": "r²SCAN", "starting_structure": "a calculated one from the Alexandria database"}, "values": {"filled_shells": {"Ta 5d": {"electrons_per_atom": 4.0, "centre_eV": -2.51, "lower_mark_eV": -4.9, "upper_mark_eV": -0.8}, "W 5d": {"electrons_per_atom": 4.9, "centre_eV": -2.62, "lower_mark_eV": -4.8, "upper_mark_eV": -0.9}}, "states_at_the_fermi_level_per_eV_per_atom": 0.33, "mean_states_per_eV_per_atom_in_ranges_from_the_fermi_level": {"−1.5 to 0 eV": 0.94, "−0.3 to 0 eV": 0.36, "0 to 0.3 eV": 0.33, "0 to 1.5 eV": 0.43}, "shares_at_the_fermi_level_percent": {"W 5d": 60, "Ta 5d": 16, "the rest": 23}, "states_at_the_fermi_level_per_eV_per_atom_of_its_element": {"Ta 5d": 0.21, "W 5d": 0.26}}, "ground_state": {"method": "r²SCAN", "program": "our DFT code", "energy_above_hull_meV_per_atom": 8, "magnetic_order": "none"}, "notes_on_the_results": {"notes": ["Within 1.5 eV of the Fermi level the density of states, per eV and atom and averaged over about 0.1 eV, is highest (1.55) at −1.45 eV. Within 1.5 eV of the Fermi level it is lowest (0.32) at +0.10 eV."]}, "run_times": {"this_property": ["Our DFT code, r²SCAN single point with density of states (4 atoms, 704 k-points, 4,725-point k-mesh for the density of states): 32 s on 4 vCPUs (Intel Xeon)."]}}